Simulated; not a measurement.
{"formula": "Y6Cu2Al", "space_group": "Immm", "property": "Bader charges", "method": {"name": "r²SCAN, with Bader's analysis of the density", "program": "our DFT code", "known_error": "In our tests on over 100 crystals, our DFT code's and VASP's mean charges of an element differed by 0.01 e in the median, and by about 0.3 e at most, in perchlorates, where our DFT code's match a calculation with all the electrons."}, "notes": ["Sites are numbered by element in the order of the structure's list, and are given only where an element's atoms differ by 0.05 e or more.", "A Bader charge is not an oxidation state: in a salt it's usually smaller, and in an alloy it also counts how the atoms share the space.", "Our own script averages the atoms' charges, and gives any maximum of the density on a bond between two like atoms of a non-metal or metalloid to those atoms.", "Electrons between the atoms, as in an electride, count as an atom's unless the density has a maximum there."], "values": {"mean_charges_e": {"Y": 1.08, "Cu": -2.0, "Al": -2.46}, "charges_of_unlike_sites_e": {"Y1": 0.77, "Y2": 1.21, "Y3": 1.25, "Cu1": -2.05, "Cu2": -1.96, "Al1": -2.6, "Al2": -2.32}, "mean_basin_volumes_Å3": {"Y": 22.4, "Cu": 28.9, "Al": 42.5}}, "structure": {"cell": {"a": 9.371, "b": 9.863, "c": 10.159}, "sites": [["Y", "8l", 0, 0.3095, 0.2395], ["Y", "8m", 0.1923, 0, 0.1736], ["Y", "8n", 0.281, 0.3191, 0], ["Cu", "4g", 0, 0.1685, 0], ["Cu", "4i", 0, 0, 0.3812], ["Al", "2b", 0, 0.5, 0.5], ["Al", "2d", 0.5, 0, 0.5]], "relaxed_in": "r²SCAN", "starting_structure": "a calculated one from the Alexandria database"}, "ground_state": {"method": "r²SCAN", "program": "our DFT code", "energy_above_hull_meV_per_atom": 4, "magnetic_order": "none"}, "run_times": {"this_property": ["Our DFT code, r²SCAN single point with Bader charges (18 atoms, 192 k-points): 25 s on 16 vCPUs (AMD EPYC)."]}}